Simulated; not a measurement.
{"formula": "Na2CeUS4", "space_group": "P2/m", "property": "relaxed structure and formation energy", "method": {"name": "r²SCAN", "program": "dft", "known_error": "On compounds of Pa to Cm in our tests, with or without rVV10, it missed over 50 measured formation enthalpies by 0.07 to 0.08 eV per atom and 147 volumes by 2.2% on average. Its competing phases and elements may have used any of our builds. Put on one zero, their energies agreed within 0.13 meV per atom in nine of ten, but about one magnetic run in fifty ended in another state."}, "notes": ["A learned potential took the relaxation's first steps, and DFT finished it. No distortion of lower symmetry was looked for, except any that an order of spins or orbitals brings, so the crystal may be unstable against one.", "The values with spin–orbit coupling rest on a further run, with no atom moved and the spins started along c. All the others leave it out. With Pa to Cm we haven't tested the coupling's effect on the formation energy against measurement, and it can differ much between functionals and between programs.", "The hull is built from a list of measured and predicted phases of these elements, in the same method. Most of those were relaxed by a learned potential and then loosely by DFT, which in a few left the potential's cell as it was.", "In our tests the cohesive energies of Th to Cm missed by up to 1 eV per atom.", "A label such as Na1 counts that element's sites, in the structure's order.", "The formation energy is relative to bcc Na, fcc Ce, α-U and orthorhombic S₈.", "Our list of phases has no other structure of this formula, so none was compared.", "r²SCAN leaves the 4f electron of trivalent Ce at the Fermi level, which can make an insulator a metal. A partly filled 4f shell has several states in r²SCAN, and a calculation can end in one that is up to 0.1 eV per atom above the lowest.", "A partly filled 5f shell has several states in r²SCAN, and a calculation can end in one that is up to 0.1 eV per atom above the lowest, with another gap and another ranking of the magnetic orders.", "The moments on uranium are the spins alone, without the orbital moment, which opposes the spin and is usually as large or larger. The real moments on uranium, and their order, may be quite different, or they may vanish.", "Uranium has no stable isotope, so this crystal is radioactive.", "r²SCAN can choose the wrong magnetic order, or give one to a crystal that really has none.", "The moment on Ce is the spin alone, without the orbital moment, which opposes the spin and is usually larger."], "caution": "Some of these results are doubtful; see the notes after them.", "structure": {"cell": {"a": 7.157, "b": 4.127, "c": 7.05, "beta": 109.7}, "sites": [["Na", "1a", 0, 0, 0], ["Na", "1e", 0.5, 0.5, 0], ["Ce", "1f", 0, 0.5, 0.5], ["U", "1g", 0.5, 0, 0.5], ["S", "2m", 0.2496, 0, 0.7355], ["S", "2n", 0.2593, 0.5, 0.2661]], "relaxed_in": "r²SCAN", "before_relaxation": {"source": "a calculated one from the Alexandria database", "left_out_as_compressed": true, "compared_with": "the relaxed cell, which is over 3% larger"}}, "values": {"formation_energy_eV_per_atom": -1.926, "energy_above_hull_meV_per_atom": 0, "cohesive_energy_eV_per_atom": 4.85, "band_gap_eV": 0.06, "gap_is_direct": false, "least_direct_gap_eV": 0.08, "density_g_per_cm3": 4.68, "volume_Å3_per_atom": 24.5, "magnetic_order": "ferromagnetic", "kind_of_order_is_decided_in_this_method": false, "net_moment_μB_per_formula_unit": 4.0, "formation_energy_with_spin_orbit_eV_per_atom": -1.913, "band_gap_with_spin_orbit_eV": 0.0, "dimensions_of_bonding": 3, "is_polar": false, "nearest_neighbours_Å": {"U–S": 2.82, "Ce–S": 2.86, "Na–S": 2.94}, "neighbours": {"Na1": "6 S (4 at 2.98 and 2 at 2.99 Å) [NaS₆ octahedron]", "Na2": "6 S (2 at 2.94 and 4 at 2.95 Å) [NaS₆ octahedron]", "Ce": "6 S (4 at 2.86 and 2 at 2.87 Å) [CeS₆ octahedron, angles 86 to 94°]", "U": "6 S (2 at 2.82 and 4 at 2.83 Å) [US₆ octahedron, angles 87 to 93°]", "S1": "1 U at 2.82 Å, 2 Ce at 2.86 Å and 3 Na (2 at 2.95 and 1 at 2.99 Å)", "S2": "2 U at 2.83 Å, 1 Ce at 2.87 Å and 3 Na (1 at 2.94 and 2 at 2.98 Å)"}, "lowest_mixture_of_other_formulas": [{"formula": "NaCeS2", "space_group": "R-3m", "share_of_atoms": 0.5, "formation_energy_eV_per_atom": -2.094, "structure_is_from": "the Materials Project"}, {"formula": "NaUS2", "space_group": "R-3m", "share_of_atoms": 0.5, "formation_energy_eV_per_atom": -1.759, "structure_is_from": "our own calculations"}], "energy_above_that_mixture_meV_per_atom": 0}, "notes_on_the_results": {"notes": ["Through its 6 S, Na1 shares edges with 6 Na, 4 Ce and 2 U, and corners with 6 U. Through its 6 S, Na2 shares edges with 6 Na, 2 Ce and 4 U, and corners with 6 Ce. Through its 6 S, Ce shares edges with 6 Na, 2 Ce and 4 U, and corners with 6 Na. Through its 6 S, U shares edges with 6 Na, 4 Ce and 2 U, and corners with 6 Na.", "The magnetic order is undecided, since an order that lay near or below parallel spins in rougher runs has no final run on this structure.", "The band gap is indirect, from Γ to the zone-boundary point k = (0.5, 0.5, −0.5). Both edges of the gap belong to the majority spin. The least direct gap within one spin lies at Γ. r²SCAN puts the filled 5f levels of uranium too high and the empty ones too low, so the real gap may be much wider than r²SCAN's. Here k is in the reciprocal axes of the conventional cell.", "With spin–orbit coupling it has no gap, as the valence and conduction bands, of both spins together, overlap by at least 0.08 eV."]}, "run_times": {"relaxation_and_ground_state": ["The learned potential PET-OMat, first guess at the structure, which DFT may not use (8 atoms): 9 s on 4 vCPUs (AMD EPYC).", "r²SCAN single point, 4 runs (8 atoms, spin-polarised): from 90 s (54 k-points) to 3.2 min (180 k-points, light settings) on 4 vCPUs (Intel Xeon), summing to 9.2 min.", "r²SCAN single point, 12 runs (spin-polarised): from 46 s (8 atoms, 210 k-points, light settings) to 4.2 min (8 atoms, 432 k-points) on 16 vCPUs (Intel Xeon), summing to 19 min.", "r²SCAN relaxation, 2 runs (spin-polarised): 6.5 min (8 atoms, 224 k-points, 7 steps) and 13 min (16 atoms, 48 k-points, 4 steps) on 16 vCPUs (Intel Xeon).", "r²SCAN relaxation, 2 runs (16 atoms, 216 k-points, spin-polarised): 29 min (5 steps) and 40 min (4 steps) on 32 vCPUs (Intel Xeon).", "r²SCAN single point (8 atoms, 168 k-points, light settings): 14 s on 4 vCPUs (Intel Xeon).", "r²SCAN single point, 7 runs (spin-polarised): from 28 s (16 atoms, 96 k-points, light settings) to 2.5 min (16 atoms, 105 k-points, light settings) on 16 vCPUs, summing to 9.6 min.", "r²SCAN relaxation, with its SCF unconverged, 3 runs (16 atoms, spin-polarised): from 88 s (48 k-points) to 12 min (216 k-points) on 16 vCPUs, summing to 22 min.", "r²SCAN single point with band energies, 3 runs (8 atoms, spin-polarised): from 30 s (128 k-points, bands at 17 k-points) to 94 s (432 k-points, bands at 554 k-points) on 16 vCPUs (Intel Xeon), summing to 3.5 min.", "r²SCAN+SOC single point with band energies (8 atoms, 128 k-points, bands at 17 k-points): 50 s on 16 vCPUs (Intel Xeon).", "Together these used 57 vCPU-hours."]}}